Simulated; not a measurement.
{"material": "amorphous SiO₂/largely crystalline HfO₂ with an oxide layer of 75% W and 25% Mo", "family": "dipole layers between amorphous silica and largely crystalline hafnia", "design": {"dopant": "W", "codopant": "Mo", "share": 25}, "added_cations_1e14_per_cm2": {"Mo": 1.81, "W": 5.44}, "method": "Learned potentials made this structure. NEP89 quenched the two films, and PET-MAD relaxed them, and then, with every mass set to 25 u, melted the middle of the stack at 5000 K, held it at 3200 K for 4.5 ps, cooled it to 1400 K in 9 ps and then to 100 K, and relaxed it. r²SCAN at 500 eV (PAW, Γ point, dipole correction) then relaxed it for up to 12 steps, towards 0.12 eV/Å. Atoms tagged 0 stayed where the potentials put them, and those tagged 2 moved as one body. The undoped stacks' and crystalline oxides' values were calculated beforehand in the DFT code, with the same PAW files. A threshold shift is the vacuum step of a blank, which is the same stack with a layer of HfO₂, less this stack's.", "check_against_measurements": "This method missed its check: for six elements, differences between mean shifts were 0.32 V off, where 0.25 was allowed and predicting no change gives 0.44. That supports a large change's direction, and not its size. The other quantities are unchecked. No measured shift was compared for Mo. No measured shift was compared for W.", "limits": "There is no silicon channel, gate metal or fixed charge, and the layer was put at the interface by hand. The potentials have no explicit long-range electrostatics. PET-MAD's energies favour large dipoles more than r²SCAN's do, so it probably exaggerates differences between layers. The slab's free faces can set its gap. The melt's height is fixed by an assumed volume for each oxide, which the added thickness mostly repeats.", "note": "This is one small glass. Its step scatters from glass to glass by 0.6 to 1.2 V, depending on the layer, so only the mean of many is a prediction. A state's shares are as the DFT code divides it among the atoms, and another division would give other shares.", "zero_of_the_shifts": "The blank only adds HfO₂ to HfO₂, which should shift nothing, yet its vacuum step lies 0.26 ± 0.05 V from that of the stack with no layer, for an unknown cause. So the zero of these shifts is unsure by about that much, and those from the blank were mostly more negative than the measured ones. This layer's mean shift is negative from the blank and positive from the stack with no layer, so the calculation doesn't show which way it moves a threshold.", "threshold_shift_of_all_cells_V": {"mean": -0.197, "standard_error": 0.074, "cells": 125, "mean_from_the_stack_with_no_layer": 0.069}, "r2SCAN": {"vacuum_step_hafnia_less_silica_eV": -2.125, "slab_gap_eV": 2.493, "highest_filled_state_shares": {"O": 0.94, "Si": 0.0, "Hf": 0.06, "W": 0.0, "Mo": 0.0}, "lowest_empty_state_shares": {"O": 0.37, "Si": 0.0, "Hf": 0.04, "W": 0.01, "Mo": 0.57}, "threshold_shift_V": 0.181, "largest_force_left_eV_per_angstrom": 0.383, "dopants": {"Mo": {"effective_coordination_number": 4.47, "oxygen_bond_angstrom": 1.818, "share_of_its_oxygens_on_Si": 0.1, "share_of_its_oxygens_on_Hf": 0.6}, "W": {"effective_coordination_number": 4.56, "oxygen_bond_angstrom": 1.837, "share_of_its_oxygens_on_Si": 0.2, "share_of_its_oxygens_on_Hf": 0.44}}, "Si_O_Si_bridges": 44, "oxygens_on_one_Si": 8, "O_O_bonds": 0}, "structure_from_the_learned_potentials": {"cell_angstrom": [10.5, 10.5, 31.0], "elements": "O O O O O Si Si O Si Si Si Si O O O O O O Si O O O Si O Si Si O Si Si O O O O O O Si O O O O Si O O O O Si Si Si O O O Si Si Si O O O O O O O Si O O O Si O O Si Si O O Hf Hf O Hf Hf O Hf O O O O O Hf O O O O Hf O O Hf Hf Hf Hf Hf O Hf O O Hf Hf O O O O O O O O Hf O O Hf O Hf O O O O O Hf O O Hf O O O O O Hf O O O O Hf O Hf O O O Hf O O W O O O O W O O O O O O W W O O O O O W Mo O O Mo O O O O O W O", "tags": "11100010101011010011110001001100010111001110101101010011110111000111000021212112221112111112212111112221211122222222222121111112212221112112122211111111111111111111111111111111", "positions_angstrom": [[5.552, 0.628, 11.462], [10.221, 8.227, 8.875], [10.187, 8.664, 12.709], [3.056, 2.138, 5.476], [9.836, 2.84, 7.769], [6.588, 8.017, 8.726], [9.466, 7.225, 12.471], [6.633, 6.939, 7.522], [2.968, 8.218, 9.576], [5.746, 5.693, 7.034], [8.265, 3.685, 12.292], [9.728, 3.36, 6.215], [9.104, 9.903, 10.677], [3.463, 0.477, 12.948], [7.892, 8.933, 8.571], [10.496, 0.821, 12.338], [4.562, 0.267, 6.644], [6.863, 2.815, 7.709], [6.842, 6.494, 11.558], [1.851, 2.542, 11.987], [7.171, 2.544, 12.004], [6.643, 7.132, 10.078], [1.737, 2.535, 6.31], [1.404, 1.349, 7.386], [3.181, 6.99, 6.889], [0.319, 6.951, 9.705], [0.522, 5.616, 8.718], [4.098, 9.515, 7.51], [9.502, 10.06, 12.237], [5.282, 8.91, 12.851], [2.936, 9.624, 8.662], [5.341, 8.984, 8.399], [10.031, 4.957, 6.34], [9.718, 3.279, 11.657], [1.696, 6.51, 6.488], [0.372, 2.13, 11.455], [4.04, 8.263, 10.756], [2.997, 7.602, 13.13], [3.284, 7.019, 8.524], [5.412, 4.876, 8.395], [5.036, 10.483, 12.875], [0.503, 1.751, 9.888], [7.594, 5.039, 11.676], [1.871, 3.975, 7.078], [4.462, 2.819, 12.42], [6.883, 3.196, 6.114], [10.123, 6.078, 15.339], [3.095, 2.068, 12.915], [3.531, 8.483, 6.388], [10.472, 4.473, 15.41], [0.426, 2.668, 5.354], [4.337, 7.735, 12.261], [5.512, 3.273, 8.509], [0.095, 1.511, 8.342], [9.983, 6.557, 11.057], [7.871, 7.492, 12.323], [1.641, 7.669, 10.303], [9.635, 6.32, 13.798], [6.562, 4.777, 5.985], [7.266, 6.557, 18.902], [3.279, 8.761, 19.837], [9.243, 9.506, 9.115], [9.449, 0.382, 8.244], [4.343, 6.039, 6.309], [8.344, 2.953, 5.507], [5.68, 2.237, 11.486], [5.497, 2.847, 10.026], [5.351, 6.443, 12.208], [0.892, 5.282, 7.18], [4.426, 1.811, 6.267], [4.299, 2.592, 7.69], [5.72, 2.302, 5.419], [7.492, 1.771, 25.216], [0.43, 2.777, 21.563], [2.239, 0.627, 25.635], [0.23, 7.909, 21.638], [3.991, 1.777, 25.215], [9.146, 9.961, 15.659], [9.218, 0.27, 20.114], [2.236, 5.881, 25.643], [0.488, 3.03, 23.637], [9.239, 8.32, 25.584], [9.879, 5.768, 19.029], [9.08, 6.907, 21.445], [5.773, 5.407, 20.175], [5.743, 0.627, 25.638], [7.585, 9.419, 20.0], [3.8, 3.828, 19.908], [0.538, 1.265, 20.102], [7.608, 2.942, 21.397], [9.18, 1.63, 21.664], [0.486, 5.556, 23.828], [3.986, 7.031, 25.213], [4.018, 2.589, 21.561], [9.239, 9.688, 24.106], [1.776, 7.91, 18.755], [2.538, 7.987, 15.025], [5.646, 7.395, 16.808], [7.6, 8.158, 21.521], [9.277, 9.48, 21.981], [9.236, 5.879, 25.646], [0.488, 1.774, 25.216], [5.74, 9.692, 24.11], [5.782, 4.206, 21.863], [5.738, 5.883, 25.642], [2.247, 1.619, 21.856], [7.693, 1.791, 15.648], [4.17, 9.259, 15.196], [7.491, 0.306, 23.818], [5.738, 3.069, 25.59], [9.24, 3.065, 25.598], [2.238, 9.694, 24.107], [2.235, 8.322, 25.579], [0.488, 8.282, 23.626], [7.489, 7.028, 25.215], [0.488, 0.309, 23.82], [9.238, 4.438, 24.123], [7.498, 3.028, 23.637], [5.735, 8.323, 25.585], [0.95, 3.924, 19.887], [3.989, 8.283, 23.627], [2.263, 5.853, 18.476], [2.161, 0.116, 20.365], [2.21, 4.238, 21.99], [0.468, 9.091, 20.05], [5.931, 0.252, 20.173], [3.78, 6.287, 15.382], [7.493, 8.278, 23.628], [3.988, 5.555, 23.83], [5.845, 1.702, 21.679], [3.992, 0.309, 23.822], [5.739, 4.443, 24.12], [2.24, 3.068, 25.59], [3.976, 1.006, 20.105], [2.28, 9.29, 22.023], [6.411, 4.933, 15.884], [0.487, 7.03, 25.212], [3.843, 6.116, 20.848], [4.037, 8.011, 21.528], [9.237, 0.622, 25.636], [7.521, 1.459, 19.818], [7.49, 5.555, 23.829], [2.236, 4.441, 24.119], [3.99, 3.031, 23.633], [5.311, 9.816, 18.415], [7.591, 0.143, 14.973], [10.3, 1.846, 15.516], [1.499, 6.738, 20.627], [5.973, 7.027, 21.326], [9.588, 0.35, 18.065], [9.19, 3.138, 15.578], [8.956, 6.192, 16.524], [8.728, 3.654, 17.29], [7.482, 4.234, 19.702], [3.173, 8.196, 17.216], [6.594, 9.665, 16.093], [4.953, 5.524, 18.342], [0.244, 9.905, 16.987], [4.92, 5.492, 16.534], [8.466, 3.666, 13.919], [0.97, 6.883, 15.54], [5.585, 9.455, 21.817], [0.059, 8.235, 17.549], [9.286, 4.073, 22.002], [8.449, 5.399, 18.216], [3.132, 2.262, 16.247], [1.763, 2.209, 17.231], [1.67, 10.128, 18.17], [2.356, 4.998, 20.049], [4.102, 0.899, 16.632], [5.943, 0.611, 14.056], [2.696, 2.461, 14.448], [8.234, 10.357, 13.209], [1.338, 9.675, 15.504], [4.886, 8.997, 16.854], [3.997, 3.821, 16.613]]}, "structure_after_r2SCAN": {"cell_angstrom": [10.5, 10.5, 31.0], "elements": "O O O O O Si Si O Si Si Si Si O O O O O O Si O O O Si O Si Si O Si Si O O O O O O Si O O O O Si O O O O Si Si Si O O O Si Si Si O O O O O O O Si O O O Si O O Si Si O O Hf Hf O Hf Hf O Hf O O O O O Hf O O O O Hf O O Hf Hf Hf Hf Hf O Hf O O Hf Hf O O O O O O O O Hf O O Hf O Hf O O O O O Hf O O Hf O O O O O Hf O O O O Hf O Hf O O O Hf O O W O O O O W O O O O O O W W O O O O O W Mo O O Mo O O O O O W O", "tags": "11100010101011010011110001001100010111001110101101010011110111000111000021212112221112111112212111112221211122222222222121111112212221112112122211111111111111111111111111111111", "positions_angstrom": [[5.623, 0.73, 11.443], [10.246, 8.227, 8.815], [10.24, 8.733, 12.689], [3.056, 2.138, 5.476], [9.836, 2.84, 7.769], [6.588, 8.017, 8.726], [9.522, 7.292, 12.44], [6.633, 6.939, 7.522], [2.976, 8.222, 9.57], [5.746, 5.693, 7.034], [8.356, 3.763, 12.293], [9.728, 3.36, 6.215], [9.167, 9.898, 10.638], [3.516, 0.541, 12.891], [7.892, 8.933, 8.571], [10.499, 0.888, 12.324], [4.562, 0.267, 6.644], [6.863, 2.815, 7.709], [6.898, 6.553, 11.579], [1.872, 2.586, 11.961], [7.2, 2.662, 12.101], [6.683, 7.154, 10.09], [1.737, 2.535, 6.31], [1.404, 1.349, 7.386], [3.181, 6.99, 6.889], [0.335, 6.968, 9.676], [0.522, 5.616, 8.718], [4.098, 9.515, 7.51], [9.537, 10.106, 12.186], [5.385, 9.002, 12.748], [2.936, 9.624, 8.662], [5.341, 8.984, 8.399], [10.031, 4.957, 6.34], [9.751, 3.329, 11.56], [1.696, 6.51, 6.488], [0.397, 2.174, 11.418], [4.084, 8.276, 10.709], [3.066, 7.748, 13.077], [3.284, 7.019, 8.524], [5.412, 4.876, 8.395], [5.103, 10.568, 12.844], [0.542, 1.749, 9.872], [7.672, 5.112, 11.7], [1.871, 3.975, 7.078], [4.489, 2.905, 12.408], [6.883, 3.196, 6.114], [10.27, 6.25, 15.283], [3.129, 2.127, 12.868], [3.531, 8.483, 6.388], [10.636, 4.648, 15.445], [0.426, 2.668, 5.354], [4.417, 7.818, 12.22], [5.512, 3.273, 8.509], [0.095, 1.511, 8.342], [9.991, 6.611, 11.025], [7.924, 7.557, 12.338], [1.649, 7.684, 10.295], [9.77, 6.381, 13.745], [6.562, 4.777, 5.985], [7.492, 7.005, 18.867], [3.383, 9.142, 19.62], [9.259, 9.494, 9.079], [9.449, 0.382, 8.244], [4.343, 6.039, 6.309], [8.344, 2.953, 5.507], [5.74, 2.335, 11.508], [5.569, 2.919, 10.042], [5.406, 6.509, 12.23], [0.892, 5.282, 7.18], [4.426, 1.811, 6.267], [4.299, 2.592, 7.69], [5.72, 2.302, 5.419], [7.674, 2.147, 24.995], [0.595, 3.145, 21.341], [2.421, 1.004, 25.414], [0.423, 8.302, 21.423], [4.173, 2.154, 24.995], [9.292, 10.194, 15.454], [9.376, 0.621, 19.926], [2.418, 6.257, 25.422], [0.67, 3.407, 23.416], [9.421, 8.697, 25.364], [10.065, 6.094, 18.899], [9.288, 7.278, 21.262], [5.896, 5.754, 19.965], [5.925, 1.003, 25.418], [7.746, 9.796, 19.831], [4.027, 4.224, 19.699], [0.678, 1.642, 19.891], [7.788, 3.295, 21.212], [9.358, 1.996, 21.49], [0.668, 5.932, 23.608], [4.168, 7.407, 24.992], [4.193, 2.964, 21.345], [9.421, 10.065, 23.886], [1.898, 8.219, 18.56], [2.612, 8.263, 14.93], [5.665, 7.643, 16.834], [7.775, 8.476, 21.294], [9.457, 9.841, 21.768], [9.418, 6.255, 25.425], [0.67, 2.15, 24.995], [5.922, 10.068, 23.89], [5.943, 4.579, 21.643], [5.92, 6.259, 25.422], [2.411, 2.004, 21.627], [7.888, 1.958, 15.526], [4.353, 9.413, 15.037], [7.673, 0.682, 23.597], [5.92, 3.446, 25.37], [9.421, 3.442, 25.378], [2.42, 10.071, 23.886], [2.417, 8.698, 25.358], [0.67, 8.658, 23.405], [7.671, 7.404, 24.994], [0.67, 0.685, 23.6], [9.42, 4.814, 23.903], [7.68, 3.405, 23.416], [5.917, 8.7, 25.364], [1.151, 4.249, 19.646], [4.171, 8.659, 23.406], [2.481, 6.208, 18.249], [2.329, 0.513, 20.119], [2.425, 4.642, 21.761], [0.659, 9.472, 19.83], [6.109, 0.63, 19.983], [3.863, 6.525, 15.358], [7.675, 8.654, 23.408], [4.17, 5.932, 23.609], [6.015, 2.069, 21.506], [4.174, 0.685, 23.602], [5.92, 4.82, 23.9], [2.422, 3.445, 25.37], [4.158, 1.404, 19.897], [2.452, 9.674, 21.808], [6.672, 5.665, 15.208], [0.669, 7.406, 24.992], [4.04, 6.56, 20.48], [4.213, 8.414, 21.296], [9.419, 0.999, 25.416], [7.691, 1.844, 19.633], [7.672, 5.931, 23.608], [2.418, 4.818, 23.899], [4.172, 3.407, 23.413], [5.464, 10.089, 18.31], [7.69, 0.309, 14.852], [10.527, 2.0, 15.82], [1.647, 7.063, 20.427], [6.134, 7.37, 21.167], [9.638, 0.587, 17.908], [9.385, 3.291, 15.604], [9.096, 6.453, 16.44], [8.71, 3.965, 17.147], [7.698, 4.605, 19.557], [3.232, 8.583, 17.056], [6.759, 9.827, 16.03], [5.564, 5.404, 17.958], [0.393, 10.332, 16.78], [5.261, 5.756, 16.174], [8.739, 3.746, 13.89], [1.093, 7.095, 15.464], [5.74, 9.829, 21.602], [0.264, 8.64, 17.368], [9.474, 4.446, 21.784], [8.582, 5.768, 18.164], [3.56, 2.534, 16.077], [2.434, 2.954, 17.26], [1.798, 10.688, 17.905], [2.532, 5.343, 19.818], [4.3, 1.025, 16.51], [5.992, 0.756, 14.015], [2.739, 2.522, 14.412], [8.217, 10.408, 13.083], [1.455, 9.956, 15.289], [4.997, 9.289, 16.74], [4.765, 3.894, 15.928]]}, "run_times": ["melt and quench of 2 cells with the learned potential PET-MAD, 64 runs (176 atoms): 2,081 to 5,469 s each on 4 vCPUs (AMD EPYC, Intel Xeon).", "r²SCAN relaxation, 127 runs (176 atoms): 154 to 815 s each on 16 vCPUs (AMD EPYC, Intel Xeon).", "HSE06 single point, 4 runs (176 atoms): 682 to 804 s each on 16 vCPUs (AMD EPYC, Intel Xeon)."]}